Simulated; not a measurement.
{"film": "amorphous InGaZnO₄ of low density (5.53 g/cm³)", "defect": "two H in an oxygen vacancy", "method": "Plane-wave PAW DFT in VASP 6.6.1, with the potentials In_d, Ga_d_GW, Zn, O and H, at 450 eV, in a periodic amorphous cell of about 72 metal atoms, made self-consistent at the one k-point (¼, ¼, ¼). Each run begins with a rough one in PBEsol, which in a charged cell gives a BRMIX warning, as it starts from neutral atoms. Every run is a single point at a structure that r²SCAN relaxed in our DFT code, in a cell that a learned potential had quenched. A defect's structure is a minimum from a search about one site. It needn't be the lowest there, nor its charge the stable one. The cell has one defect for about 100 O, and a uniform background cancels any charge. Its O are matched to the perfect film's by the least movement, which also names any vacant site, and a distance from the defect is from the nearest of that site and its H. r²SCAN and LAK are meta-GGAs, and HSE06 is a screened hybrid. A shift is a core electron's binding energy, as XPS sees it, less its element's mean in the perfect cell. An initial-state shift has no hole, and is that of the depth of r²SCAN's 1s level, for the metals too. A shift with the hole comes from the cost in total energy of taking an electron from one atom's O 1s, In 3d, Ga 2p or Zn 2p shell and out of the cell, while the valence electrons relax, without spin, and the atoms and the other core electrons are held. That cost less the 1s level's depth is set against its mean over eight O, or two atoms of that metal, drawn at random from the perfect cell, and the difference is added to the initial-state shift. A defect's cell is aligned with the perfect one on the levels of the half of the atoms that lie furthest from the defect. The atoms described are any hydroxyl's O, the nearest metal to any H on metal and, where electrons are trapped, the nearby metal or pair of metals whose spheres gain most s electrons in r²SCAN. Beside an H, those must also match the metals that hold the electrons in our DFT code. If that leaves no O or no metal, the most changed one is added, which is that within 4 Å whose 1s level the defect moves most, up or down. In, Ga and Zn count as bonded to O within 2.65, 2.35 and 2.5 Å, and to H within 2.45, 2.2 and 2.25, and H to O within 1.3.", "film's_making": "The film is modelled by 8 cubic, periodic and stoichiometric cells of 168 atoms, with no surface and no hydrogen of their own. A learned potential cooled each from a melt, at 10 K/ps from 1,900 to 700 K, in a swollen box that it then released, which left it less dense, with wider voids. r²SCAN relaxed the cells to zero pressure, though a cube keeps a shear stress of about 1 GPa, and aged them: it put a vacancy (neutral, and +2) or a proton at each O, or a hydride beside each metal atom, relaxed, undid that and relaxed again, and kept any form that was over 0.04 eV lower with no O–O or metal–metal bond. A wider search can still find lower ones. A sputtered or ALD film isn't made so, and its structure may differ.", "known_errors": "An initial-state shift can have the wrong sign beside a defect: in our first 450 or so defects, r²SCAN's hole added 0.4 to 1.0 eV at a hydroxyl, and took 0.3 to 1.0 eV from a metal with trapped electrons, 0.2 ± 0.1 from a hydride's metal and 0.1 ± 0.2 from an O beside a vacancy. Beside a charged defect that was alone, with no free carriers, the shifts would be roughly 0.2 eV higher for each positive charge and lower for each negative one, which can be 100% of them, and that isn't added. The few drawn atoms leave the zero of the shifts with a hole unsure by about 0.04 eV, or 8% of a shift of 0.5 eV. In five defects' cells, a cutoff of 600 eV or four k-points moved r²SCAN's shifts by at most 0.01 eV, or 2% of their mean size. Between gases, such shifts were within about 5% of those of PySCF with all electrons, though each metal had only two or three gases. No larger cell was tried, and no second code has repeated a film.", "lab_check": "Against hydroxyls' measured O 1s shifts in eight crystalline hydroxides and oxyhydroxides, r²SCAN's were 14% (0.16 eV) off on average, mostly too small, which passes our bar of 25%. LAK's and HSE06's were 12% off. In amorphous InGaZnO₄, ZnGa₂O₄ and ZnAl₂O₄, seven separations of O 1s from a metal's line, less the same in that metal's own oxide, were 92% (0.23 eV) off in r²SCAN, which misses that bar, though the sources themselves scatter by 0.1 to 0.3 eV. The shifts of metal–metal bonds in GaSe and InSe had the right sign and were 33% too small, but are too few for a test. No shift at a vacancy or a hydride was checked.", "series": "XPS shifts: pairs of H in oxygen vacancies in amorphous InGaZnO₄ of low density (5.53 g/cm³)", "cell": {"name": "cell 7, site 136", "atoms_with_no_defect": "In24 Ga24 Zn24 O96", "side_Å": 13.14, "film's_density_g/cm³": 5.53}, "charge": "+2", "hydrogen_is": "one H on metal and a hydroxyl", "metals_about_the_vacant_site_in_the_perfect_film": "InGaZn", "atoms_within_4_Å_of_the_defect_or_described_below,_by_their_numbers_in_this_cell,_xyz_in_Å": "the vacant site: 0.30 -0.14 -0.14; H 167: 0.00 0.00 0.00; H 168: -1.38 -0.91 -3.49; O 131: -1.94 -1.51 -4.00; Zn 57: 0.52 0.79 1.49; In 4: -1.62 -0.85 -0.54; O 88: -1.05 1.13 -4.49; In 21: -2.38 -0.22 -5.61; O 109: 0.96 0.04 -2.91; O 156: 0.49 2.42 -0.95; O 119: 0.61 -2.21 -4.73; In 5: -0.80 -3.47 -4.00; Ga 31: 1.74 1.37 -1.87; Zn 60: -3.68 -2.32 -3.16; O 154: -0.85 0.02 2.62; O 130: -0.67 -2.72 -0.47; O 99: -2.59 1.13 -0.31; O 148: -3.37 -1.37 -1.51; O 162: 2.38 0.18 2.06; O 152: 3.22 0.80 -1.04; Zn 67: -1.49 2.68 -0.93; Ga 35: 0.77 1.27 -4.48; O 83: -2.57 -1.58 1.26; Ga 41: 1.86 -1.40 -3.64; Zn 62: -1.02 -2.04 2.37; O 126: -2.60 -3.99 -3.11; O 124: -3.71 1.21 -4.80; O 102: 1.29 2.59 1.84; In 16: 1.22 -3.37 -0.90; Ga 36: -2.34 2.40 -4.15; Zn 54: 3.76 -0.01 0.66; In 6: -2.96 0.41 2.00; O 106: -1.24 -0.73 5.87; O 140: -3.79 -1.55 -6.35; Ga 32: 1.39 3.55 0.18; O 136: 1.59 0.14 -5.66; O 128: 2.43 -2.52 -2.26; O 108: 0.82 -2.48 2.89; In 0: 0.72 -1.46 6.42", "atoms": [{"line": "O 1s of atom 131", "is": "a hydroxyl's O", "neighbours_(and_how_many_O_each_metal_has)": "Zn at 2.09 Å (4 O), In at 2.11 Å (5 O), In at 2.27 Å (5 O); H at 0.970 Å", "from_the_defect_Å": 0.97, "in_the_perfect_film": "Zn at 1.96 Å (4 O), In at 2.01 Å (5 O), In at 2.07 Å (5 O)", "moved_from_there_Å": 0.13, "initial-state_shift_in_r²SCAN_eV": 1.17, "of_which_the_change_from_the_perfect_film_eV": 1.75, "shift_with_the_hole_eV": {"r²SCAN": 1.95, "LAK": 2.08, "HSE06": 1.99}}, {"line": "Zn 2p of atom 57", "is": "the nearest metal to an H on metal", "neighbours": "O at 1.93, 1.99 and 2.04 Å; H at 1.76 Å; nearest metal Zn at 3.02 Å", "from_the_defect_Å": 1.76, "in_the_perfect_film": "O at 1.93, 1.96, 2.00 and 2.07 Å; nearest metal Zn at 3.00 Å", "moved_from_there_Å": 0.09, "initial-state_shift_in_r²SCAN_eV": 0.95, "of_which_the_change_from_the_perfect_film_eV": 0.67, "shift_with_the_hole_eV": {"r²SCAN": 0.62, "LAK": 0.62, "HSE06": 0.63}}], "other_atoms_within_4_Å": {"columns": "the atom (and its neighbours), its distance from the defect in Å, its initial-state shift in r²SCAN, and the change in that from the perfect film, in eV", "rows": ["In 4 (4 O and 1 H, was 5 O) 1.91 0.35 0.29", "O 88 (InGa2) 2.29 0.45 0.26", "In 21 (5 O) 2.45 0.34 0.45", "O 109 (Ga3) 2.59 0.54 0.14", "O 156 (Ga2Zn) 2.64 0.87 0.34", "O 119 (In2Ga) 2.68 -0.09 0.23", "In 5 (5 O) 2.68 0.20 0.47", "Ga 31 (4 O) 2.71 0.49 0.45", "Zn 60 (4 O) 2.72 0.10 0.44", "O 154 (InZn3) 2.75 0.03 0.07", "O 130 (In3) 2.77 0.08 0.16", "O 99 (In2GaZn) 2.84 0.39 0.11", "O 148 (In2Zn) 2.84 -0.47 0.12", "O 162 (GaZn3) 3.05 0.72 0.16", "O 152 (InGaZn) 3.20 0.08 0.15", "Zn 67 (4 O) 3.21 0.26 0.13", "Ga 35 (5 O, was 4 O) 3.21 0.46 0.48", "O 83 (In3Zn) 3.27 -0.10 0.17", "Ga 41 (4 O) 3.28 -0.05 0.10", "Zn 62 (4 O) 3.29 0.13 0.05", "O 126 (In2Zn2) 3.33 0.22 0.37", "O 124 (In3Ga) 3.41 0.73 0.17", "O 102 (GaZn3) 3.43 0.59 0.07", "In 16 (4 O) 3.44 0.26 0.01", "Ga 36 (4 O) 3.51 0.34 0.12", "Zn 54 (4 O) 3.56 0.18 0.06", "In 6 (6 O) 3.59 -0.12 0.11", "O 106 (In3Zn) 3.79 0.56 0.10", "O 140 (In3) 3.80 -0.04 0.22", "Ga 32 (4 O) 3.82 0.21 0.07", "O 136 (In2Ga) 3.82 0.18 0.22", "O 128 (InGaZn) 3.84 0.02 0.03", "O 108 (Ga2Zn) 3.86 0.23 0.01", "In 0 (5 O) 3.89 0.10 0.10"]}, "initial-state_shifts_in_r²SCAN_of_the_cell's_94_O_other_than_a_hydroxyl's": {"mean_change_from_the_perfect_film_of_the_19_within_4_Å_eV": 0.16, "greatest_eV": {"here": 1.01, "at_the_same_sites_in_the_perfect_film": 0.65}, "number_over_+0.8_eV": {"here": 2, "at_the_same_sites_in_the_perfect_film": 0}}, "rough_addition_to_the_shifts_beside_the_defect_if_it_were_alone,_with_no_background_or_free_carriers,_as_a_point_charge_in_the_film's_calculated_static_permittivity_eV": 0.47, "mean_seconds_for_one_hole_on_16_vCPUs,_with_the_last_two_starting_from_r²SCAN's_orbitals": {"the start in PBEsol": 275, "r²SCAN": 462, "LAK": 575, "HSE06": 2772}, "run_times": ["r²SCAN ground state, with core levels and field gradients, in VASP, 2 runs (168 to 169 atoms): 681 to 872 s each on 16 vCPUs (AMD EPYC, Intel Xeon).", "single points with a core hole in r²SCAN, then LAK, then HSE06, in VASP, 2 runs (169 atoms): 3,763 to 4,408 s each on 16 vCPUs (AMD EPYC).", "LAK ground state, with core levels and field gradients, in VASP (169 atoms): 1,012 s on 16 vCPUs (AMD EPYC).", "HSE06 ground state, with core levels and field gradients, in VASP (169 atoms): 3,661 s on 16 vCPUs (AMD EPYC)."]}